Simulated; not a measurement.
{"material": "Ru(0001) on WC-ended W₂C(110) (ζ-Fe₂N structure)", "family": "metal films on ceramics with which they would react", "design": {"metal": "Ru(0001)", "substrate": "W2C(110):WC"}, "interface": "Ru(0001) on WC-ended W₂C(110) (ζ-Fe₂N structure)", "metal_structure": "hcp", "model": "A clean film on a clean face, at 0 K. It is strained to a common cell with at least six of its atoms to a layer, and never to a smaller one or a multiple of that, even where the two lattices match, so it usually meets the face at many different sites. The work of adhesion is the work to part them, or twice the metal's surface energy if that is less. The contact angle follows from it by the Young–Dupré equation.", "method": "r²SCAN+rVV10 with PAW at 450 eV, in the DFT code. The learned potential PET-MAD searched for the face's reconstruction and the film's placing, and DFT relaxed the lowest that it found, with the ceramic's lower half held and the film's outer layers rigid. There is no dipole correction. Each material's crystal and surface energy, and an insulator's band edges, were calculated once beforehand, and aren't among this design's timed runs.", "check_against_measurements": {"summary": "This method failed its check. On 45 pairs that would react, changes in the work of adhesion were 1.3 J/m² from those of liquid drops, mostly read at second hand, where 0.45 was allowed and predicting none gives 0.94. Under half of the large changes had the right sign. The drops' works were divided by 0.78, for temperature. A real drop lies on the products of its reaction, while this film lies on the unreacted crystal. The angle was not scored, and the height and any barrier are unchecked.", "properties": {}}, "warnings": ["This face's ending names its highest atoms, or an ionic crystal's highest cation, which needn't make up its whole outer plane."], "work_of_adhesion_J_per_m2": 4.92, "work_to_part_J_per_m2": 4.92, "work_to_part_before_sides_relax_J_per_m2": 6.34, "work_to_part_by_PET_MAD_J_per_m2": 4.15, "given_back_as_sides_relax_J_per_m2": {"film": 0.84, "ceramic": 0.57}, "contact_angle_degrees": 59, "metal_surface_energy_J_per_m2": 3.24, "ceramic_surface_energy_mean_of_both_faces_J_per_m2": 3.34, "first_layer_above_highest_ceramic_atom_angstrom": 1.4, "first_layer_to_nearest_ceramic_atom": {"Ru–W": {"least_angstrom": 2.43, "mean_angstrom": 2.63, "film_atoms": 19, "film_atoms_near_the_least": 18, "near_means_within_angstrom": 0.35}, "Ru–C": {"least_angstrom": 1.96, "mean_angstrom": 2.41, "film_atoms": 19, "film_atoms_near_the_least": 12, "near_means_within_angstrom": 0.35}}, "in_the_top_angstrom_of_a_cell_of_the_bare_face": "2 C and 2 W", "area_angstrom2": 119.7, "film_principal_strains": [0.0542, -0.0505], "angle_as_laid_between_film_shortest_in_plane_bond_and_face_shortest_repeat_degrees": 8.4, "k_mesh": [3, 2, 1], "crystals": ["W₂C is indexed in Pbcn, with a = 4.710 Å, b = 6.064 Å, c = 5.195 Å, as DFT relaxed it. It started from the Materials Project's entry mp-2034, which PET-MAD relaxed first."], "structure_relaxed_by_PET_MAD": {"cell_angstrom": [[-7.679, 5.195, 0.0], [-7.679, -10.39, 0.0], [0.0, 0.0, 29.413]], "elements": ["W", "W", "W", "W", "W", "W", "C", "C", "C", "C", "C", "C", "C", "C", "C", "C", "C", "C", "W", "W", "W", "W", "W", "W", "W", "W", "W", "W", "W", "W", "W", "W", "W", "W", "W", "W", "W", "W", "W", "W", "W", "W", "C", "C", "C", "C", "C", "C", "C", "C", "C", "C", "C", "C", "W", "W", "W", "W", "W", "W", "W", "W", "W", "W", "W", "W", "W", "W", "W", "W", "W", "W", "W", "W", "W", "W", "W", "W", "C", "C", "C", "C", "C", "C", "C", "C", "C", "C", "C", "C", "W", "W", "W", "W", "W", "W", "W", "W", "W", "W", "W", "W", "W", "W", "W", "W", "W", "W", "Ru", "Ru", "Ru", "Ru", "Ru", "Ru", "Ru", "Ru", "Ru", "Ru", "Ru", "Ru", "Ru", "Ru", "Ru", "Ru", "Ru", "Ru", "Ru", "Ru", "Ru", "Ru", "Ru", "Ru", "Ru", "Ru", "Ru", "Ru", "Ru", "Ru", "Ru", "Ru", "Ru", "Ru", "Ru", "Ru", "Ru", "Ru", "Ru", "Ru", "Ru", "Ru", "Ru", "Ru", "Ru", "Ru", "Ru", "Ru", "Ru", "Ru", "Ru", "Ru", "Ru", "Ru", "Ru", "Ru", "Ru", "Ru", "Ru", "Ru", "Ru", "Ru", "Ru", "Ru", "Ru", "Ru", "Ru", "Ru", "Ru", "Ru", "Ru", "Ru", "Ru", "Ru", "Ru", "Ru"], "positions_angstrom": [[-12.321, -3.177, 5.8], [-4.642, 2.018, 5.8], [-4.642, -3.177, 5.8], [-8.481, -4.616, 5.801], [-8.481, -9.812, 5.801], [-8.481, 0.579, 5.801], [-14.22, -3.981, 5.5], [-6.541, 1.214, 5.5], [-6.541, -3.981, 5.5], [-10.38, -3.813, 5.501], [-2.702, 1.382, 5.501], [-10.38, 1.382, 5.501], [-11.707, -1.305, 6.342], [-11.707, -6.5, 6.342], [-4.028, -1.305, 6.342], [-7.867, -1.293, 6.342], [-7.867, -6.488, 6.342], [-7.867, 3.902, 6.342], [-5.946, -5.66, 6.638], [-13.625, -5.66, 6.638], [-5.946, -0.465, 6.638], [-9.785, -2.133, 6.638], [-9.785, -7.328, 6.638], [-2.106, -2.133, 6.638], [-10.972, -4.827, 7.41], [-3.294, 0.368, 7.41], [-10.972, 0.368, 7.41], [-7.132, -8.162, 7.411], [-7.132, 2.228, 7.411], [-7.132, -2.967, 7.411], [-12.086, -2.178, 8.35], [-12.086, -7.373, 8.35], [-4.407, -2.178, 8.35], [-8.247, -0.42, 8.35], [-8.247, -5.616, 8.35], [-0.568, -0.42, 8.35], [-13.316, -4.79, 9.237], [-5.637, 0.405, 9.237], [-5.637, -4.79, 9.237], [-9.476, -3.002, 9.237], [-9.476, -8.198, 9.237], [-9.476, 2.193, 9.237], [-11.383, -3.923, 9.292], [-3.704, 1.272, 9.292], [-3.704, -3.923, 9.292], [-7.544, -9.065, 9.292], [-7.544, 1.325, 9.292], [-7.544, -3.87, 9.292], [-8.715, -1.299, 10.202], [-8.715, -6.494, 10.202], [-1.036, -1.299, 10.202], [-4.876, -6.494, 10.202], [-12.554, -6.494, 10.202], [-4.876, -1.299, 10.202], [-10.644, -0.422, 10.249], [-10.644, -5.617, 10.249], [-2.965, -0.422, 10.249], [-6.804, -7.371, 10.249], [-6.804, 3.019, 10.249], [-6.804, -2.176, 10.249], [-7.981, -4.77, 11.177], [-7.973, -9.96, 11.156], [-7.973, 0.427, 11.166], [-11.833, -3.032, 11.172], [-4.136, 2.178, 11.136], [-4.137, -3.02, 11.173], [-9.198, -2.128, 12.11], [-9.192, -7.339, 12.105], [-9.199, 3.061, 12.089], [-5.372, -5.691, 12.151], [-13.036, -5.669, 12.111], [-5.376, -0.477, 12.07], [-10.365, -4.758, 12.978], [-2.682, 0.39, 12.935], [-10.363, 0.458, 12.938], [-6.522, -8.276, 13.006], [-6.526, 2.168, 12.964], [-6.521, -3.04, 12.964], [-8.447, -3.875, 13.026], [-8.469, -9.075, 13.015], [-8.442, 1.325, 13.025], [-12.288, -3.938, 13.052], [-4.605, 1.277, 12.927], [-4.617, -3.919, 13.017], [-11.767, -1.38, 15.834], [-11.819, -6.712, 15.672], [-4.349, -1.226, 15.806], [-8.051, -1.165, 15.81], [-8.12, -6.636, 15.976], [-8.028, 4.099, 15.772], [-7.636, -0.444, 13.859], [-7.686, -5.655, 13.891], [-7.723, 4.735, 13.834], [-11.492, -2.146, 13.858], [-11.42, -7.409, 13.817], [-3.822, -2.17, 13.924], [-12.698, -4.786, 14.961], [-5.068, 0.438, 14.747], [-4.99, -4.691, 14.95], [-8.859, -3.028, 14.898], [-8.922, -8.257, 14.901], [-8.957, 2.183, 14.879], [-6.046, -7.24, 15.436], [-6.185, 3.153, 15.446], [-6.194, -2.173, 15.488], [-9.969, -0.406, 15.385], [-10.013, -5.587, 15.478], [-2.367, -0.453, 15.511], [-8.679, 3.144, 17.434], [-3.498, -1.394, 17.7], [-3.016, -3.944, 17.337], [-5.674, -0.233, 17.379], [-5.425, -3.28, 17.625], [-5.114, -5.79, 17.537], [-8.186, 0.45, 17.265], [-7.899, -2.325, 17.507], [-7.39, -4.791, 16.468], [-7.179, -7.874, 17.578], [-10.418, -1.589, 17.592], [-9.82, -4.103, 17.522], [-9.514, -6.983, 17.602], [-9.199, -9.58, 17.558], [-12.33, -3.422, 17.421], [-11.915, -5.983, 17.513], [-3.826, 1.806, 16.586], [-14.456, -5.25, 17.33], [-6.19, 2.208, 17.696], [-1.936, -0.82, 19.66], [-4.388, 0.038, 19.654], [-3.971, -2.83, 19.712], [-6.847, 0.687, 19.633], [-6.387, -1.926, 19.635], [-6.055, -4.688, 19.671], [-9.218, 1.589, 19.556], [-8.821, -1.089, 19.631], [-8.403, -3.852, 19.654], [-8.024, -6.545, 19.668], [-11.253, -0.26, 19.624], [-10.882, -3.068, 19.677], [-10.448, -5.711, 19.643], [-10.089, -8.522, 19.664], [-5.608, -7.394, 19.617], [-12.908, -4.872, 19.588], [-12.39, -7.617, 19.646], [-7.645, -9.368, 19.668], [-7.201, 3.566, 19.62], [-8.704, 3.134, 21.785], [-3.45, -1.241, 21.785], [-3.046, -3.975, 21.785], [-5.875, -0.42, 21.785], [-5.471, -3.155, 21.785], [-5.066, -5.889, 21.785], [-8.3, 0.4, 21.785], [-7.896, -2.334, 21.785], [-7.491, -5.069, 21.785], [-7.087, -7.803, 21.785], [-10.32, -1.514, 21.785], [-9.916, -4.248, 21.785], [-9.512, -6.983, 21.785], [-9.108, -9.717, 21.785], [-12.341, -3.428, 21.785], [-11.937, -6.162, 21.785], [-3.854, 1.494, 21.785], [-14.362, -5.342, 21.785], [-6.279, 2.314, 21.785], [-1.968, -0.876, 23.913], [-4.393, -0.056, 23.913], [-3.989, -2.79, 23.913], [-6.818, 0.764, 23.913], [-6.414, -1.97, 23.913], [-6.01, -4.704, 23.913], [-9.243, 1.585, 23.913], [-8.838, -1.15, 23.913], [-8.434, -3.884, 23.913], [-8.03, -6.618, 23.913], [-11.263, -0.329, 23.913], [-10.859, -3.064, 23.913], [-10.455, -5.798, 23.913], [-10.051, -8.532, 23.913], [-5.605, -7.439, 23.913], [-12.88, -4.978, 23.913], [-12.476, -7.712, 23.913], [-7.626, -9.353, 23.913], [-7.222, 3.499, 23.913]]}, "structure_relaxed_by_DFT": {"cell_angstrom": [[-7.679, 5.195, 0.0], [-7.679, -10.39, 0.0], [0.0, 0.0, 29.413]], "elements": ["W", "W", "W", "W", "W", "W", "C", "C", "C", "C", "C", "C", "C", "C", "C", "C", "C", "C", "W", "W", "W", "W", "W", "W", "W", "W", "W", "W", "W", "W", "W", "W", "W", "W", "W", "W", "W", "W", "W", "W", "W", "W", "C", "C", "C", "C", "C", "C", "C", "C", "C", "C", "C", "C", "W", "W", "W", "W", "W", "W", "W", "W", "W", "W", "W", "W", "W", "W", "W", "W", "W", "W", "W", "W", "W", "W", "W", "W", "C", "C", "C", "C", "C", "C", "C", "C", "C", "C", "C", "C", "W", "W", "W", "W", "W", "W", "W", "W", "W", "W", "W", "W", "W", "W", "W", "W", "W", "W", "Ru", "Ru", "Ru", "Ru", "Ru", "Ru", "Ru", "Ru", "Ru", "Ru", "Ru", "Ru", "Ru", "Ru", "Ru", "Ru", "Ru", "Ru", "Ru", "Ru", "Ru", "Ru", "Ru", "Ru", "Ru", "Ru", "Ru", "Ru", "Ru", "Ru", "Ru", "Ru", "Ru", "Ru", "Ru", "Ru", "Ru", "Ru", "Ru", "Ru", "Ru", "Ru", "Ru", "Ru", "Ru", "Ru", "Ru", "Ru", "Ru", "Ru", "Ru", "Ru", "Ru", "Ru", "Ru", "Ru", "Ru", "Ru", "Ru", "Ru", "Ru", "Ru", "Ru", "Ru", "Ru", "Ru", "Ru", "Ru", "Ru", "Ru", "Ru", "Ru", "Ru", "Ru", "Ru", "Ru"], "positions_angstrom": [[-12.321, -3.177, 5.8], [-4.642, 2.018, 5.8], [-4.642, -3.177, 5.8], [-8.481, -4.616, 5.801], [-8.481, -9.812, 5.801], [-8.481, 0.579, 5.801], [-14.22, -3.981, 5.5], [-6.541, 1.214, 5.5], [-6.541, -3.981, 5.5], [-10.38, -3.813, 5.501], [-2.702, 1.382, 5.501], [-10.38, 1.382, 5.501], [-11.707, -1.305, 6.342], [-11.707, -6.5, 6.342], [-4.028, -1.305, 6.342], [-7.867, -1.293, 6.342], [-7.867, -6.488, 6.342], [-7.867, 3.902, 6.342], [-5.946, -5.66, 6.638], [-13.625, -5.66, 6.638], [-5.946, -0.465, 6.638], [-9.785, -2.133, 6.638], [-9.785, -7.328, 6.638], [-2.106, -2.133, 6.638], [-10.972, -4.827, 7.41], [-3.294, 0.368, 7.41], [-10.972, 0.368, 7.41], [-7.132, -8.162, 7.411], [-7.132, 2.228, 7.411], [-7.132, -2.967, 7.411], [-12.086, -2.178, 8.35], [-12.086, -7.373, 8.35], [-4.407, -2.178, 8.35], [-8.247, -0.42, 8.35], [-8.247, -5.616, 8.35], [-0.568, -0.42, 8.35], [-13.316, -4.79, 9.237], [-5.637, 0.405, 9.237], [-5.637, -4.79, 9.237], [-9.476, -3.002, 9.237], [-9.476, -8.198, 9.237], [-9.476, 2.193, 9.237], [-11.383, -3.923, 9.292], [-3.704, 1.272, 9.292], [-3.704, -3.923, 9.292], [-7.544, -9.065, 9.292], [-7.544, 1.325, 9.292], [-7.544, -3.87, 9.292], [-8.715, -1.299, 10.202], [-8.715, -6.494, 10.202], [-1.036, -1.299, 10.202], [-4.876, -6.494, 10.202], [-12.554, -6.494, 10.202], [-4.876, -1.299, 10.202], [-10.644, -0.422, 10.249], [-10.644, -5.617, 10.249], [-2.965, -0.422, 10.249], [-6.804, -7.371, 10.249], [-6.804, 3.019, 10.249], [-6.804, -2.176, 10.249], [-7.986, -4.767, 11.156], [-7.973, -9.957, 11.137], [-7.978, 0.429, 11.146], [-11.838, -3.037, 11.15], [-4.138, 2.172, 11.124], [-4.142, -3.026, 11.146], [-9.21, -2.112, 12.112], [-9.21, -7.311, 12.11], [-9.23, 3.088, 12.103], [-5.41, -5.692, 12.138], [-13.064, -5.684, 12.12], [-5.394, -0.5, 12.09], [-10.379, -4.768, 12.972], [-2.713, 0.422, 12.929], [-10.385, 0.47, 12.92], [-6.538, -8.264, 12.997], [-6.551, 2.156, 12.96], [-6.543, -3.047, 12.946], [-8.478, -3.873, 13.006], [-8.5, -9.056, 12.991], [-8.475, 1.332, 13.001], [-12.307, -3.934, 13.027], [-4.645, 1.275, 12.93], [-4.651, -3.919, 12.992], [-11.746, -1.406, 15.806], [-11.781, -6.763, 15.658], [-4.358, -1.263, 15.742], [-8.086, -1.168, 15.772], [-8.085, -6.605, 15.96], [-8.022, 4.191, 15.78], [-7.664, -0.463, 13.807], [-7.651, -5.66, 13.85], [-7.747, 4.734, 13.773], [-11.489, -2.099, 13.777], [-11.427, -7.392, 13.782], [-3.856, -2.119, 13.813], [-12.646, -4.763, 14.953], [-5.083, 0.461, 14.787], [-5.006, -4.71, 14.927], [-8.883, -3.017, 14.885], [-8.873, -8.259, 14.915], [-8.93, 2.236, 14.855], [-6.036, -7.252, 15.4], [-6.181, 3.24, 15.39], [-6.214, -2.184, 15.432], [-9.999, -0.37, 15.341], [-10.0, -5.618, 15.428], [-2.384, -0.468, 15.44], [-8.652, 3.106, 17.395], [-3.498, -1.412, 17.607], [-3.004, -3.977, 17.316], [-5.725, -0.368, 17.419], [-5.394, -3.321, 17.541], [-5.107, -5.848, 17.497], [-8.221, 0.403, 17.247], [-7.876, -2.303, 17.462], [-7.378, -4.776, 16.468], [-7.173, -7.927, 17.494], [-10.414, -1.621, 17.529], [-9.816, -4.12, 17.436], [-9.483, -7.017, 17.538], [-9.155, -9.628, 17.497], [-12.326, -3.461, 17.35], [-11.896, -6.035, 17.476], [-3.777, 1.766, 16.642], [-14.419, -5.329, 17.354], [-6.185, 2.099, 17.539], [-1.933, -0.89, 19.616], [-4.367, -0.026, 19.596], [-3.961, -2.85, 19.646], [-6.813, 0.701, 19.601], [-6.387, -1.986, 19.603], [-6.043, -4.709, 19.614], [-9.205, 1.555, 19.532], [-8.82, -1.144, 19.595], [-8.392, -3.9, 19.586], [-7.994, -6.576, 19.614], [-11.241, -0.311, 19.59], [-10.863, -3.11, 19.613], [-10.433, -5.775, 19.602], [-10.087, -8.573, 19.587], [-5.599, -7.461, 19.584], [-12.881, -4.909, 19.55], [-12.407, -7.692, 19.563], [-7.624, -9.402, 19.609], [-7.187, 3.486, 19.554], [-8.694, 3.088, 21.693], [-3.44, -1.287, 21.693], [-3.036, -4.021, 21.693], [-5.865, -0.467, 21.693], [-5.461, -3.201, 21.693], [-5.057, -5.935, 21.693], [-8.29, 0.354, 21.693], [-7.886, -2.381, 21.693], [-7.482, -5.115, 21.693], [-7.078, -7.849, 21.693], [-10.311, -1.56, 21.693], [-9.907, -4.295, 21.693], [-9.502, -7.029, 21.693], [-9.098, -9.763, 21.693], [-12.332, -3.474, 21.693], [-11.927, -6.209, 21.693], [-3.844, 1.447, 21.693], [-14.352, -5.388, 21.693], [-6.269, 2.268, 21.693], [-1.958, -0.922, 23.821], [-4.383, -0.102, 23.821], [-3.979, -2.837, 23.821], [-6.808, 0.718, 23.821], [-6.404, -2.016, 23.821], [-6.0, -4.751, 23.821], [-9.233, 1.538, 23.821], [-8.829, -1.196, 23.821], [-8.425, -3.93, 23.821], [-8.021, -6.665, 23.821], [-11.254, -0.376, 23.821], [-10.85, -3.11, 23.821], [-10.446, -5.844, 23.821], [-10.041, -8.579, 23.821], [-5.596, -7.485, 23.821], [-12.87, -5.024, 23.821], [-12.466, -7.758, 23.821], [-7.616, -9.399, 23.821], [-7.212, 3.452, 23.821]]}, "notes_on_the_results": {"warnings": ["The ceramic's top, from which the height is taken, is at its highest C, and 0.21 Å above the bare face's. Of the atoms in its outer 1 Å, 1 of 6 C has risen by 0.21 Å, 5 of 12 W have risen by 0.14 to 0.23 Å and 1 of 12 W has sunk by 0.15 Å. The rest have kept their heights within 0.1 Å.", "By PET-MAD's energies of known phases, these two would react, by 0.07 eV an atom. This is their contact before any new phase has grown."]}, "run_times": ["search of a film's placings with PET-MAD (184 atoms): 181 s on 16 vCPUs (AMD EPYC).", "r²SCAN+rVV10 relaxation of a slab, 5 runs (76 to 184 atoms): 58 to 1,630 s each on 16 vCPUs (AMD EPYC, Intel Xeon)."]}